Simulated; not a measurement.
{"formula": "Sc4AuAl3", "space_group": "P4/mmm", "property": "Mössbauer parameters", "of": {"nucleus": "197Au"}, "method": {"name": "r²SCAN", "program": "dft", "known_error": "Those of linear gold(I) were 11 to 38% too small, and those of square-planar gold(III) up to 1.9 mm/s off, most of all where the measured one is near zero."}, "notes": ["Spin–orbit coupling is left out, which can move the gradients at and beside Au. In our tests it moved some heavy elements' by next to nothing, and Bi's in Bi₂Se₃ by over half.", "The line was fitted to shifts from −1.47 to +2.45 mm/s, so one outside that range may be further off."], "structure": {"cell": {"a": 3.408, "c": 13.308}, "sites": [["Sc", "2g", 0, 0, 0.1232], ["Sc", "2g", 0, 0, 0.3757], ["Au", "1c", 0.5, 0.5, 0], ["Al", "1d", 0.5, 0.5, 0.5], ["Al", "2h", 0.5, 0.5, 0.2519]], "relaxed_in": "r²SCAN", "starting_structure": "a calculated one from the Alexandria database"}, "values": {"sites": {"Au": {"isomer_shift_mm_per_s": null, "quadrupole_splitting_mm_per_s": -0.54, "Vzz_1e21_V_per_m2": -5.1, "asymmetry": 0, "Vzz_axis": "along c"}}}, "ground_state": {"method": "r²SCAN", "program": "dft", "energy_above_hull_meV_per_atom": 30, "magnetic_order": "none"}, "notes_on_the_results": {"notes": ["The parameters are for atoms at rest. Velocities are for the γ ray of 77.3 keV. The splitting has the sign of eQVzz, for the ground level's tabulated quadrupole moment Q of +547 mb (Stone, IAEA, INDC(NDS)-0833, 2021).", "At Au the isomer shift comes out as +5.35 mm/s.", "By Löwdin's projections in the DFT code, Au's d orbitals hold 9.57 electrons, and dxy + dx²−y² − (dxz + dyz)/2 − dz² is +0.01, with z along the axis of Vzz. These counts move charge from anions to cations, so they compare only between sites with like neighbours, and to about 0.03 electron. A positive imbalance makes Vzz more positive, but uneven p orbitals, which aren't counted, often outweigh it.", "The isomer shift is against a source in Pt, from the density at the nucleus by a straight line that is fitted to the measured shifts of 12 sites. It misses those by nearly a fifth of their range, so the shift isn't given as a value."]}, "run_times": {"this_property": ["r²SCAN single point with electric field gradients (8 atoms, 2,592 k-points): 2.0 min on 4 vCPUs (Intel Xeon).", "r²SCAN single point with electric field gradients on a coarser k-mesh as a check (8 atoms, 1,176 k-points): 17 s on 4 vCPUs (Intel Xeon).", "r²SCAN single point (8 atoms, 600 k-points): 12 s on 4 vCPUs (AMD EPYC).", "Together these used 9.9 vCPU-minutes."]}}